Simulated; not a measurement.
{"formula": "K2PaNpSe4", "space_group": "P2/m", "property": "electric field gradients and quadrupole couplings", "method": {"name": "r²SCAN+rVV10", "program": "dft", "known_error": "In our tests on 74 crystals, none a known magnet or with a U, 83 quadrupole couplings lay typically 10% from the measured ones, but small ones can be far off, and in four salts with nearly degenerate d orbitals Fe's Mössbauer splittings were mostly 1.6 to 3 times too large."}, "notes": ["The gradients are for atoms at rest. Vzz is the tensor's principal value of largest size. A coupling is the size of eQVzz/h, for the isotope's tabulated quadrupole moment Q (Stone, IAEA, INDC(NDS)-0833, 2021). A site's number counts its element's sites in the structure's order.", "Spin–orbit coupling is left out, which can move the gradients at and beside Pa and Np. In our tests it moved some heavy elements' by next to nothing, and Bi's in Bi₂Se₃ by over half.", "The gradients are those of the magnetic state, whose order, uneven filling of the orbitals or slight distortion can give a site a gradient or an asymmetry that the structure's symmetry forbids. Where it makes a site's atoms differ, the largest is given. An NQR line leaves out the hyperfine field of that order, which would split it.", "The remaining notes are on the crystal's structure and ground state.", "Few compounds of Pa have been made, so a missing competing phase is likelier than usual.", "A partly filled 5f shell has several states in r²SCAN, and a calculation can end in one that is up to 0.1 eV per atom above the lowest, with another gap and another ranking of the magnetic orders.", "The ground state's moments on protactinium and neptunium are the spins alone, without the orbital moments that spin–orbit coupling brings. The real moments on protactinium and neptunium, and their order, may be quite different, or they may vanish.", "r²SCAN puts the filled 5f levels of protactinium and neptunium too high and the empty ones too low, which can close a gap, and then makes its magnetic order unreliable.", "r²SCAN+rVV10 can give a metal moments that are too large, or that the real one lacks, and can choose the wrong order."], "caution": "Some of these results are doubtful; see the notes after them.", "values": {"sites": {"K1": {"Vzz_1e21_V_per_m2": -1.38, "asymmetry": 0.09, "Vzz_axis": "at 47° to its shortest bond (to Se)", "isotope": "39K", "quadrupole_coupling_size_MHz": 2.01, "highest_NQR_line_MHz": 1.0}, "K2": {"Vzz_1e21_V_per_m2": -1.29, "asymmetry": 0.1, "Vzz_axis": "at 46° to its shortest bond (to Se)", "isotope": "39K", "quadrupole_coupling_size_MHz": 1.88, "highest_NQR_line_MHz": 0.943}, "Pa": {"Vzz_1e21_V_per_m2": null}, "Np": {"Vzz_1e21_V_per_m2": null}, "Se1": {"Vzz_1e21_V_per_m2": null}, "Se2": {"Vzz_1e21_V_per_m2": null}}}, "structure": {"cell": {"a": 7.361, "b": 4.19, "c": 8.021, "beta": 107.27}, "sites": [["K", "1a", 0, 0, 0], ["K", "1e", 0.5, 0.5, 0], ["Pa", "1f", 0, 0.5, 0.5], ["Np", "1g", 0.5, 0, 0.5], ["Se", "2m", 0.2362, 0, 0.7149], ["Se", "2n", 0.2561, 0.5, 0.285]], "relaxed_in": "r²SCAN+rVV10", "starting_structure": "a calculated one from the Alexandria database"}, "ground_state": {"method": "r²SCAN+rVV10", "program": "dft", "energy_above_hull_meV_per_atom": 19, "magnetic_order": "ferromagnetic"}, "notes_on_the_results": {"notes": ["In 10²¹ V/m², Vzz comes out as +8.72 (asymmetry 0.97) at Pa and +6.53 (asymmetry 0.85) at Np. That isn't given as a value, since the f shell may be partly filled, and this calculation can't be relied on for which of its orbitals are filled.", "In 10²¹ V/m², Vzz comes out as +0.89 (asymmetry 0.12) at Se1 and +0.8 (asymmetry 0.40) at Se2. That isn't given as a value, since it changes much with the k-points.", "Where the asymmetry is near 1, Vzz's sign and axis say little.", "The remaining notes are on the crystal's structure and ground state.", "Spin–orbit coupling takes the ground state's density of states at the Fermi level from 0.32 to 0.45 per eV per atom."]}, "run_times": {"this_property": ["r²SCAN+rVV10 single point with electric field gradients, 2 runs (8 atoms, spin-polarised): 2.3 min (840 k-points) and 13 min (1,680 k-points) on 16 vCPUs."]}}